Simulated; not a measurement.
{"formula": "SrCaCu4Al2", "space_group": "P-6m2", "property": "electric field gradients and quadrupole couplings", "method": {"name": "r²SCAN", "program": "dft", "known_error": "In our tests on 74 crystals, 83 quadrupole couplings of various elements lay typically 10% from the measured ones, and within 25% four times in five, though small ones can be far off."}, "notes": ["The gradients are for atoms at rest. Vzz is the tensor's principal value of largest size. A coupling is the size of eQVzz/h, for the isotope's tabulated quadrupole moment Q (Stone, IAEA, INDC(NDS)-0833, 2021). A site's number counts its element's sites in the structure's order."], "caution": "Some of these results are doubtful; see the notes after them.", "values": {"sites": {"Sr": {"Vzz_1e21_V_per_m2": -8.44, "asymmetry": 0.0, "isotope": "87Sr", "quadrupole_coupling_size_MHz": 62.3, "highest_NQR_line_MHz": 10.4}, "Ca": {"Vzz_1e21_V_per_m2": -3.25, "asymmetry": 0.0, "isotope": "43Ca", "quadrupole_coupling_size_MHz": 3.21, "highest_NQR_line_MHz": 0.687}, "Cu1": {"Vzz_1e21_V_per_m2": 5.93, "asymmetry": 0.0, "Vzz_axis": "along c", "isotope": "63Cu", "quadrupole_coupling_size_MHz": 31.5, "highest_NQR_line_MHz": 15.8}, "Cu2": {"Vzz_1e21_V_per_m2": 6.07, "asymmetry": 0.0, "Vzz_axis": "along c", "isotope": "63Cu", "quadrupole_coupling_size_MHz": 32.3, "highest_NQR_line_MHz": 16.2}, "Al": {"Vzz_1e21_V_per_m2": 3.87, "asymmetry": 0.0, "isotope": "27Al", "quadrupole_coupling_size_MHz": 13.7, "highest_NQR_line_MHz": 4.11}}}, "structure": {"cell": {"a": 4.238, "c": 10.386}, "sites": [["Sr", "1a", 0, 0, 0], ["Ca", "1d", "1/3", "2/3", 0.5], ["Cu", "2g", 0, 0, 0.2926], ["Cu", "2h", "1/3", "2/3", 0.2254], ["Al", "2i", "2/3", "1/3", 0.2611]], "relaxed_in": "r²SCAN", "starting_structure": "a calculated one from the Open Quantum Materials Database"}, "ground_state": {"method": "r²SCAN", "program": "dft", "energy_above_hull_meV_per_atom": 1, "magnetic_order": "none"}, "notes_on_the_results": {"notes": ["By Löwdin's projections, Cu1's d orbitals hold 9.75 electrons, and dxy + dx²−y² − (dxz + dyz)/2 − dz² is −0.05, with z along the axis of Vzz; Cu2's d orbitals hold 9.74 electrons, and dxy + dx²−y² − (dxz + dyz)/2 − dz² is −0.04, with z along the axis of Vzz. These counts move charge from anions to cations, so they compare only between sites with like neighbours, and to about 0.03 electron. A positive imbalance makes Vzz more positive, but uneven p orbitals, which aren't counted, often outweigh it.", "At Sr, Ca and Al, a coarser mesh of k-points may change the gradient by up to a quarter, or by 0.04 × 10²¹ V/m² where it is small."]}, "run_times": {"this_property": ["r²SCAN single point with electric field gradients (8 atoms, 2,888 k-points): 24 s on 16 vCPUs (AMD EPYC).", "r²SCAN single point with electric field gradients (8 atoms, 1,350 k-points): 39 s on 4 vCPUs (AMD EPYC).", "r²SCAN single point (8 atoms, 720 k-points): 27 s on 4 vCPUs (AMD EPYC).", "Together these used 11 vCPU-minutes."]}}